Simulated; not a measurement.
{"formula": "ZnCrF6", "space_group": "R-3", "property": "magnetocrystalline anisotropy and orbital moments", "method": {"name": "r²SCAN with spin–orbit coupling, in the projected form, by second variation", "program": "dft", "known_error": "Our tests hardly cover such a crystal, and so don't give its error. r²SCAN has no unique form for spins that can tilt. On 60 random magnets with small cells, in the DFT code but with older PAW data and coarser k-meshes, the spin–orbit part in its multicollinear form, which we trust less, differed from the projected form's by a median of 21%, and had the other sign for 6. In the projected form, second variation came within 10% of self-consistent runs for 56 of the 58 of those that had both."}, "notes": ["None of the insulators with first-row d³ or high-spin d⁵ ions that we set against measurement had a measured anisotropy over 0.3 meV per magnetic atom. Where the calculated one was larger, PBE and r²SCAN have differed by as much as a factor of two or three.", "The anisotropy is for 0 K, and includes the dipolar energy. We haven't tested the orbital moments against measurements.", "The remaining notes are on the crystal's structure and ground state.", "In our tests on five chlorides and bromides, the gap in r²SCAN with a U was up to 1.5 eV too narrow. We have tested no fluoride, whose gap may be several eV too narrow.", "r²SCAN+U can choose the wrong magnetic order, or give one to a crystal that really has none."], "caution": "Some of these results are doubtful; see the notes after them.", "structure": {"cell": {"a": 4.98, "c": 13.337}, "sites": [["Zn", "3a", 0, 0, 0], ["Cr", "3b", 0, 0, 0.5], ["F", "18f", 0.0198, 0.3843, 0.2462]], "relaxed_in": "r²SCAN+U (U = 1 eV on Cr)", "starting_structure": "a calculated one from the Materials Project"}, "values": {"anisotropy_constant_MJ_per_m3": -0.61, "anisotropy_energy_meV_per_magnetic_atom": -0.36, "easy_plane_at_right_angles_to": "c", "direction_is_clear_of_the_known_error": null, "field_that_turns_it_out_of_the_plane_T": 6.3, "spin_magnetisation_T": 0.24, "orbital_moments_μB": {"spins along c": {"Cr": -0.022}, "spins along a": {"Cr": -0.043}}}, "ground_state": {"method": "r²SCAN+U", "program": "dft", "energy_above_hull_meV_per_atom": 0, "magnetic_order": "ferromagnetic"}, "notes_on_the_results": {"notes": ["These values may be far off, even in sign, since it is an insulator whose Cr has 2 of one spin's d orbitals, and none of the other's, over 80% full.", "Spin–orbit coupling is added to the collinear state by second variation. In r²SCAN the spin moments within atomic spheres are Cr 1.62 μB. This calculation leaves out the U, so its moments and gap differ from the ground state's. Without spin–orbit coupling, and on a rough k-mesh, the gap is about 0.7 eV.", "The spins come out lying in the plane at right angles to c. Along c they cost 0.364 meV per magnetic atom more, so K = −0.61 MJ/m³.", "In meV per magnetic atom, the energy along a less that along c is made of −0.362 from spin–orbit coupling in second variation and −0.002 from the dipolar fields between the atoms (without a sample's shape). Half the change in each element's spin–orbit energy is Zn +0.005, Cr −0.312, F −0.052. That splits what two elements cause together equally between them, and would add up to the first part if second order were exact.", "Orbital moments are means over a site's atoms, projected on orthogonalised (Löwdin) atomic orbitals, in second variation, and positive where parallel to the atom's spin.", "As a magnet it has no easy axis, and so no magnetic hardness.", "The dipolar part is summed over the spin density of the run without spin–orbit coupling. It leaves out each atom's field on itself, taking an atom to be all the points that lie nearest to it. With touching spheres as the atoms, it would be −0.006 meV per magnetic atom, in place of −0.002.", "In its projected form, r²SCAN sees the spin density only along the direction that is being tested, so a tilt of the spins away from that direction has no exchange field.", "The finest k-mesh has 1,568 points, with a smearing of 0.05 eV. The directions are compared by their free energies at that smearing. The PAW data and the cutoff, of 627 eV, are the defaults of the DFT code."]}, "run_times": {"this_property": ["r²SCAN single point, 2 runs (8 atoms, spin-polarised): 18 s (98 k-points) and 20 s (196 k-points) on 4 vCPUs (Intel Xeon).", "NumPy and SciPy, dipolar sum over the spin density: 7 s on 4 vCPUs (Intel Xeon).", "r²SCAN single point with force-theorem magnetic anisotropy, continued from the converged state (8 atoms, 196 k-points, 1,568-point k-mesh for the non-self-consistent bands, spin-polarised): 2.5 min on 4 vCPUs (Intel Xeon).", "Together these used 13 vCPU-minutes."]}}